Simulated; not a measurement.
{"formula": "Tm3Cu4Ge4", "space_group": "Immm", "property": "optical response and colour of a metal", "method": {"name": "r²SCAN", "program": "our DFT code", "known_error": "In our tests on 21 metals, its reflectance near 633 nm missed the measured one by 4 percentage points in the median, but by 19 to 28 in copper, TiN and AuAl₂, and in an earlier test by 38 in VN."}, "notes": ["The spectrum is that of independent particles, without local fields or spin–orbit coupling. The free electrons' damping isn't calculated, but taken as 0.1 eV. The transitions between bands are smeared by 0.1 eV, and their lifetimes, which would smooth peaks and dips, are left out.", "A reflectance is a flat surface's at normal incidence, and the colour is that of its mirror reflection in daylight. They and ε are means over polarisations. The film is free-standing and has that mean ε, and the sunlight is AM1.5G. The sphere is far smaller than the wavelength, and a value for a range is a mean over photon energy. The dip is the lowest clear local minimum from 390 to 750 nm, and its place is only rough.", "r²SCAN puts the filled d bands of Cu too high, so any transitions from them begin too low, in a true metal by some tenths of an eV. The 4f electrons of Tm are held in the core, so every transition from or to them is missing.", "The lowest plasmon is taken as the first energy at which ε₁ rises through zero with an ε₂ under 2, or under 5 if that zero is sharp. The strongest peak of energy loss can lie far higher. Over 8 eV ε₁ often grazes zero, so the plasmon can be many eV wide, and another zero could have counted. Its energy hasn't been tested against measurement.", "The remaining notes are on the crystal's structure and ground state.", "Tm is calculated as trivalent, with its 4f electrons held in the core, so their moment and levels are left out. Its PAW file is pslibrary's, regenerated with an added f projector that was set by agreement with VASP."], "values": {"unscreened_plasma_energy_of_free_electrons_eV": 3.27, "least_unscreened_plasma_energy_over_polarisations_eV": 2.61, "polarisation_of_plasmon_and_onset": "along a", "lowest_plasmon_eV": 16.16, "interband_onset_eV": null, "reflectance_percent": {"450 nm": 47, "550 nm": 45, "633 nm": 48, "650 nm": 50}, "permittivity_at_633_nm": {"ε1": 6.4, "ε2": 19}, "dip_in_reflectance": {"wavelength_nm": 520, "reflectance_percent": 43}, "interband_ε2": {"0.5 eV": 38, "0.75 eV": 22, "1 eV": 14, "1.25 eV": 14, "1.5 eV": 14, "2 eV": 18, "3 eV": 17, "5 eV": 9.2}, "colour_CIELAB": {"L*": 73, "a*": 4, "b*": -1, "C*": 4}, "sunlight_absorbed_by_an_opaque_piece_percent": 51, "daylight_through_a_10_nm_film_percent": 27, "width_of_hyperbolic_range_eV": 0.0, "absorption_of_a_small_sphere_in_water_um2_per_um3": {"400 to 700 nm": 11, "700 to 1350 nm": 5.3}, "mean_interband_ε2_from_800_to_2500_nm": 18}, "structure": {"cell": {"a": 4.124, "b": 6.573, "c": 13.692}, "sites": [["Tm", "2a", 0, 0, 0], ["Tm", "4j", 0.5, 0, 0.3701], ["Cu", "8l", 0, 0.3096, 0.3304], ["Ge", "4h", 0, 0.1921, 0.5], ["Ge", "4i", 0, 0, 0.2168]], "relaxed_in": "r²SCAN", "starting_structure": "a measured one from the Crystallography Open Database"}, "ground_state": {"method": "r²SCAN", "program": "our DFT code", "energy_above_hull_meV_per_atom": 0, "magnetic_order_without_4f_moments": "none"}, "notes_on_the_results": {"notes": ["The free electrons' plasma energy is 3.27 eV (4.0 along a, 3.0 along b and 2.6 along c). The plasmon is given for light polarised along a, where the crystal conducts best. That polarisation's ε₁ first rises through zero at 1.10 eV, but with an ε₂ of 14 that is too damped to count as a plasmon. The lowest zero that is sharp, or has little loss, is the plasmon at 16.16 eV.", "Up to 8 eV, the mean ε₂ of the transitions between bands has a local peak of 23 at 1.8 eV. For light polarised along a, the ε₂ of the transitions between bands is already over 1 at 0.3 eV, the lowest energy that is looked at, so no onset is given. A clear window, in which it stays under 1 just above the plasmon, is looked for only where the plasmon lies under 5 eV.", "At 633 nm, depending on the polarisation, it reflects 48% along a, 48% along b and 50% along c, a contrast of 2 points.", "Between 0.5 and 5 eV, a small sphere of it in water absorbs with its most prominent peak at 1.32 eV, where its cross-section for each volume is 5.7 μm² per μm³ and ε is 4.4 + 12i for the polarisation that absorbs most. By 5 eV that cross-section has risen further, to 56. The sphere's plasmon needs ε₁ near −3.5 and a small ε₂.", "From 3.53 eV to 4.04 eV, ε₁ is negative for one polarisation and positive for another, and that is the widest of several such stretches. But to count as hyperbolic it has to be larger in size than ε₂ in both, and no such range is 0.05 eV wide. Within that stretch it comes nearest at 3.65 eV, where ε is 1.7 + 16i along a, −2.1 + 20i along b and 0.24 + 15i along c."]}, "run_times": {"this_property": ["Our DFT code, r²SCAN single point with independent-particle optics (11 atoms, 432 k-points, 71 empty bands): 25 min on 4 vCPUs (AMD EPYC)."]}}